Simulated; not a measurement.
{"formula": "La2RhIrGa4", "space_group": "Amm2", "property": "Mössbauer parameters", "of": {"nucleus": "193Ir"}, "method": {"name": "r²SCAN", "program": "dft", "known_error": "These runs use's own PAW data, which differ from the ground state's."}, "notes": ["Spin–orbit coupling is left out, which can move the gradients at and beside Ir. In our tests it moved some heavy elements' by next to nothing, and Bi's in Bi₂Se₃ by over half."], "structure": {"cell": {"a": 7.283, "b": 4.229, "c": 10.521}, "sites": [["La", "2a", 0, 0, 0], ["La", "2b", 0.5, 0, 0.1254], ["Rh", "2a", 0, 0, 0.271], ["Ir", "2b", 0.5, 0, 0.8496], ["Ga", "4c", 0.1944, 0, 0.7217], ["Ga", "4c", 0.3043, 0, 0.4016]], "relaxed_in": "r²SCAN", "starting_structure": "a calculated one from the Open Quantum Materials Database"}, "values": {"sites": {"Ir": {"isomer_shift_mm_per_s": 0.7, "quadrupole_splitting_mm_per_s": 4.08, "Vzz_1e21_V_per_m2": 25.6, "asymmetry": 0.44, "Vzz_axis": "along c (towards a neighbouring La)"}}}, "ground_state": {"method": "r²SCAN", "program": "dft", "energy_above_hull_meV_per_atom": 52, "magnetic_order": "none"}, "notes_on_the_results": {"notes": ["The parameters are for atoms at rest. Velocities are for the γ ray of 73 keV. The splitting has the sign of eQVzz, for the ground level's tabulated quadrupole moment Q of +751 mb (Stone, IAEA, INDC(NDS)-0833, 2021).", "By Löwdin's projections in the DFT code, Ir's d orbitals hold 8.09 electrons, and dxy + dx²−y² − (dxz + dyz)/2 − dz² is −0.02, with z along the axis of Vzz. These counts move charge from anions to cations, so they compare only between sites with like neighbours, and to about 0.03 electron. A positive imbalance makes Vzz more positive, but uneven p orbitals, which aren't counted, often outweigh it.", "The isomer shift is against Ir metal, from the density at the nucleus by a straight line that is fitted to the measured shifts of 7 sites. So few sites make the known error itself unsure, and five of them are complex ions, which we calculated in salts of our own choice."]}, "run_times": {"this_property": ["r²SCAN single point with electric field gradients (8 atoms, 2,520 k-points): 3.7 min on 4 vCPUs (Intel Xeon).", "r²SCAN single point with electric field gradients on a coarser k-mesh as a check (8 atoms, 1,344 k-points): 2.4 min on 4 vCPUs (Intel Xeon).", "r²SCAN single point (8 atoms, 540 k-points): 69 s on 4 vCPUs (Intel Xeon).", "Together these used 29 vCPU-minutes."]}}